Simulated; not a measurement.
{"formula": "YPt2Zn2", "space_group": "I4/mmm", "property": "plasma frequency and Fermi velocity", "method": {"name": "r²SCAN", "program": "The DFT code and BoltzTraP2 26.3.1", "known_error": "In our tests on 28 metals, its plasma frequencies missed the measured ones by 13% in the median and were mostly too high, most of all in the magnets Fe and FeSn, at 1.7 and 2.6 times the measured."}, "notes": ["BoltzTraP2 interpolated the bands from 210 irreducible k-points. The sums over the Fermi surface are at 300 K, without spin–orbit coupling. The plasma frequency is Drude's, unscreened. All electrons are taken to have one mean free path λ, which isn't calculated. Correlations that make electrons heavier are left out."], "values": {"plasma_frequency_eV": 5.5, "rms_fermi_velocity_1e5_m_per_s": 7.2, "resistivity_times_mean_free_path_1e-16_ohm_m2": 12.2, "lowest_plasma_frequency_eV": 5.39, "highest_plasma_frequency_eV": 5.72, "resistivity_times_mean_free_path_along_best_axis_1e-16_ohm_m2": 12.1, "resistivity_times_mean_free_path_along_worst_axis_1e-16_ohm_m2": 12.6}, "structure": {"cell": {"a": 3.811, "c": 12.43}, "sites": [["Y", "2a", 0, 0, 0], ["Pt", "4e", 0, 0, 0.3911], ["Zn", "4d", 0, 0.5, 0.25]], "relaxed_in": "r²SCAN", "starting_structure": "a calculated one from the Open Quantum Materials Database"}, "ground_state": {"method": "r²SCAN", "program": "dft", "energy_above_hull_meV_per_atom": 18, "magnetic_order": "none"}, "notes_on_the_results": {"notes": ["The plasma frequency is 5.39 eV in the ab plane and 5.72 along c, with a root mean square of 5.50. On their own k-mesh, these sums have 0.40 states per eV and atom at the Fermi level.", "The resistivity times λ is 12.1 × 10⁻¹⁶ Ω m² in the ab plane and 12.6 along c, with a harmonic mean of 12.2."]}, "run_times": {"this_property": ["r²SCAN single point with band energies, 3 runs (5 atoms, 512 k-points): from 11 s (bands at 87 k-points) to 17 s (bands at 210 k-points) on 4 vCPUs (AMD EPYC), summing to 43 s.", "BoltzTraP2, band interpolation and Boltzmann transport, 2 runs (5 atoms, 5 bands): 11 s (87 irreducible k-points) and 11 s (210 irreducible k-points) on 4 vCPUs (AMD EPYC).", "Together these used 4.3 vCPU-minutes."]}}